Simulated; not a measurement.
{"material": "amorphous C₄₈N₂₃Si₂₁H₈ at 2.796 g/cm³", "family": "covalent amorphous films", "design": {"base": "C", "second": "H", "second_percent": 8, "third": "Si", "third_percent": 21, "fourth": "N", "fourth_percent": 23, "packing": 92}, "nominal_atomic_percent": {"C": 48.0, "H": 8.0, "N": 23.0, "Si": 21.0}, "method": "One cell of this glass, which learned potentials quenched from the melt and DFT then relaxed. One cell's values scatter about the glass's. Springs hindered gas molecules from forming while it was hot, and where there is Si they also hinder any O from bonding to C or H. The density is an input. So fast a quench leaves far more dangling bonds than a real film has, and the composition may really crystallise or unmix. VASP then calculated the cells in r²SCAN+rVV10 at one k-point, without spin. A cell counts as relaxed if no force is over 0.15 eV/Å. A learned potential proposes how the ions follow a strain or a field, and directions in which it slides are pinned. That can leave one cell's modulus a fifth too high. The moduli are Voigt's averages, an upper bound. Neighbours are counted within 0.4 Å of the sum of their covalent radii but not across four-membered rings, and their means are over the atoms other than hydrogen. The mean bond length averages each kind of bond's median, and leaves out bonds to hydrogen. The formation energy is from the elements' crystals and molecules, whose runs had their own cutoff and k-meshes, with no correction. The electrons' responses are plain r²SCAN's. The spectrum is of independent electrons on a finer mesh, with the empty bands raised by HSE06's shift. The index is at 633 nm, from ε∞ in a finite field, with that spectrum's dispersion. A defect's absorption can pull a cell's index below √ε∞.", "check_against_measurements": {"summary": "Against measurements on deposited films, at their measured densities, this method's mean error, and its root-mean-square error in a change, were: Young's modulus 15% high and 31% (9 cases, and 4 with no value); index 31% high and 76% (10 cases, and 7 with no value); dielectric constant κ 4% low and 23% (13 cases, and 1 with no value). Over amorphous materials of all sorts, they were 1% high and 2% for 50 bond lengths, and 1% high and 13% for 53 coordination numbers. The index did no better than predicting no change. No formation energy or thermal conductivity was compared.", "properties": {"Young's modulus": {"bar": "missed, with an error in a change of 31%, against a bar of 22% and 143% for predicting no change", "least_change_taken_as_resolved": "37%"}, "dielectric constant κ": {"bar": "missed, with an error in a change of 23%, against a bar of 15% and 40% for predicting no change", "least_change_taken_as_resolved": "27%"}, "mean bond length": {"bar": "missed, with an error in a change of 2.7% among films, against a bar of 2% and 22% for predicting no change", "least_change_taken_as_resolved": "4%"}, "mean coordination number": {"bar": "missed, with an error in a change of 13% (15% among films), against a bar of 10% and 69% for predicting no change", "least_change_taken_as_resolved": "17%"}}, "failed": {"refractive index": "an error in a change of 76%, against a bar of 3.5% and 18% for predicting no change"}}, "caution": "Some of these results are doubtful; see the notes after them.", "atoms_in_the_cell": {"C": 52, "H": 9, "N": 25, "Si": 23}, "density_g_per_cm3": 2.796, "youngs_modulus_gpa": 274.889, "mean_coordination": 3.31, "mean_bond_length_angstrom": 1.611, "formation_energy_ev_per_atom": -0.196, "pressure_gpa": 7.858, "bulk_modulus_gpa": 195.022, "shear_modulus_gpa": 108.645, "hse06_gap_between_levels_at_gamma_ev": 0.512, "failures": ["It gave no response to a field. Its ε∞ was very uneven or far too large, as a level in the gap can make it, and is left out."], "structure_from_the_learned_potential": {"cubic_cell_side_angstrom": 9.892, "positions_angstrom": {"C": [[5.727, 5.195, 6.295], [4.928, 7.979, 9.245], [0.963, 1.248, 9.223], [0.452, 8.827, 8.84], [3.61, 3.917, 6.319], [1.239, 2.492, 8.618], [6.434, 4.021, 6.024], [2.572, 7.985, 0.851], [4.302, 5.151, 6.337], [0.792, 1.137, 0.679], [9.04, 7.677, 7.169], [3.632, 1.439, 6.168], [4.284, 6.781, 9.663], [4.523, 9.161, 9.738], [3.656, 8.862, 6.284], [0.814, 3.693, 9.339], [1.459, 8.028, 1.674], [3.735, 7.161, 3.518], [1.867, 2.562, 7.418], [4.816, 5.442, 9.831], [2.138, 3.839, 6.708], [9.611, 8.601, 0.117], [1.102, 3.557, 0.936], [3.67, 3.296, 0.217], [5.733, 2.766, 5.917], [2.351, 1.367, 6.81], [4.006, 2.146, 0.662], [2.956, 6.815, 0.192], [9.299, 6.703, 1.527], [5.782, 0.271, 6.028], [1.768, 4.649, 1.373], [2.326, 8.814, 6.774], [3.657, 6.395, 6.522], [2.353, 6.379, 7.026], [0.932, 2.21, 1.621], [4.337, 0.226, 6.058], [6.41, 6.44, 6.599], [0.473, 7.643, 7.955], [5.758, 7.668, 6.333], [1.776, 0.151, 7.197], [6.421, 8.924, 6.319], [6.469, 1.564, 5.974], [0.2, 7.697, 1.087], [4.334, 7.63, 6.293], [3.62, 4.588, 0.002], [3.504, 9.139, 0.883], [2.331, 5.429, 0.183], [1.842, 5.1, 7.544], [0.977, 0.106, 8.378], [4.3, 2.717, 6.08], [1.724, 7.601, 7.182], [1.541, 4.908, 8.862]], "H": [[0.666, 0.146, 1.09], [0.462, 6.758, 8.588], [2.857, 0.13, 0.811], [5.661, 7.93, 8.476], [5.662, 5.091, 9.245], [5.601, 2.792, 8.315], [3.749, 6.947, 4.569], [3.297, 0.957, 8.424], [9.286, 7.371, 6.168]], "N": [[4.89, 8.059, 3.209], [7.896, 4.372, 0.338], [7.794, 8.157, 4.026], [9.642, 6.196, 2.745], [5.784, 1.836, 8.586], [2.787, 0.073, 3.356], [1.239, 4.461, 4.079], [8.907, 0.333, 6.024], [3.849, 5.791, 2.877], [3.358, 2.939, 3.23], [8.626, 3.486, 2.904], [7.557, 9.721, 8.681], [7.501, 1.763, 0.952], [5.48, 0.907, 2.74], [7.456, 6.997, 9.366], [9.195, 3.165, 5.751], [5.844, 3.718, 2.198], [7.01, 8.918, 1.532], [6.662, 6.237, 2.117], [8.547, 4.998, 7.675], [8.496, 0.755, 3.225], [8.36, 2.349, 8.14], [8.814, 5.624, 4.915], [0.911, 1.849, 4.297], [0.401, 8.41, 4.304]], "Si": [[2.592, 4.546, 3.003], [8.212, 4.533, 6.055], [1.892, 8.41, 3.368], [9.129, 7.099, 4.099], [8.912, 9.504, 4.434], [6.585, 7.801, 2.822], [7.453, 3.36, 1.626], [2.169, 1.676, 3.155], [5.231, 5.328, 1.905], [4.281, 9.53, 2.597], [7.322, 1.447, 9.116], [8.836, 3.843, 8.848], [9.572, 2.065, 3.057], [4.748, 2.429, 2.346], [8.052, 9.179, 7.089], [7.129, 0.599, 2.154], [7.809, 6.499, 7.761], [7.803, 6.027, 0.802], [4.481, 0.996, 9.21], [9.51, 4.779, 3.574], [0.965, 3.271, 5.305], [8.274, 1.871, 6.413], [7.808, 8.6, 0.029]]}}, "structure_relaxed_by_dft": {"cubic_cell_side_angstrom": 9.892, "positions_angstrom": {"C": [[5.733, 5.193, 6.284], [4.918, 7.992, 9.222], [0.949, 1.236, 9.215], [0.481, 8.813, 8.833], [3.619, 3.915, 6.317], [1.228, 2.485, 8.602], [6.44, 4.023, 6.003], [2.57, 7.989, 0.844], [4.316, 5.146, 6.346], [0.817, 1.128, 0.682], [9.061, 7.701, 7.183], [3.638, 1.438, 6.156], [4.266, 6.792, 9.628], [4.53, 9.168, 9.747], [3.664, 8.861, 6.285], [0.795, 3.686, 9.333], [1.44, 8.013, 1.665], [3.726, 7.164, 3.522], [1.882, 2.557, 7.428], [4.819, 5.464, 9.853], [2.141, 3.824, 6.694], [9.655, 8.554, 0.113], [1.086, 3.553, 0.93], [3.664, 3.31, 0.288], [5.744, 2.765, 5.91], [2.361, 1.356, 6.796], [3.968, 2.128, 0.707], [2.931, 6.828, 0.164], [9.326, 6.603, 1.482], [5.792, 0.276, 6.022], [1.737, 4.654, 1.376], [2.329, 8.807, 6.758], [3.678, 6.398, 6.531], [2.381, 6.367, 7.041], [0.935, 2.207, 1.62], [4.349, 0.226, 6.05], [6.423, 6.438, 6.587], [0.488, 7.619, 7.959], [5.769, 7.676, 6.321], [1.765, 0.146, 7.168], [6.43, 8.929, 6.329], [6.477, 1.562, 5.945], [0.228, 7.586, 1.033], [4.351, 7.632, 6.29], [3.622, 4.596, 0.059], [3.496, 9.137, 0.873], [2.321, 5.425, 0.181], [1.859, 5.077, 7.54], [0.951, 0.101, 8.358], [4.313, 2.72, 6.078], [1.734, 7.581, 7.174], [1.556, 4.886, 8.852]], "H": [[0.75, 0.134, 1.107], [0.457, 6.726, 8.582], [2.85, 0.129, 0.805], [5.676, 7.947, 8.476], [5.644, 5.111, 9.236], [5.573, 2.823, 8.335], [3.768, 6.953, 4.572], [3.267, 0.9, 8.444], [9.266, 7.41, 6.166]], "N": [[4.889, 8.055, 3.189], [7.846, 4.364, 0.319], [7.808, 8.166, 4.037], [9.611, 6.191, 2.746], [5.752, 1.864, 8.609], [2.778, 0.092, 3.341], [1.233, 4.456, 4.07], [8.916, 0.349, 6.03], [3.851, 5.788, 2.882], [3.346, 2.958, 3.254], [8.606, 3.48, 2.907], [7.575, 9.745, 8.704], [7.489, 1.766, 0.958], [5.476, 0.912, 2.741], [7.472, 7.028, 9.378], [9.202, 3.176, 5.757], [5.836, 3.727, 2.199], [7.023, 8.92, 1.551], [6.675, 6.242, 2.132], [8.559, 5.017, 7.681], [8.492, 0.753, 3.224], [8.338, 2.368, 8.138], [8.828, 5.63, 4.923], [0.894, 1.848, 4.278], [0.408, 8.413, 4.301]], "Si": [[2.583, 4.553, 3.003], [8.221, 4.545, 6.06], [1.887, 8.423, 3.356], [9.136, 7.103, 4.101], [8.924, 9.521, 4.444], [6.593, 7.8, 2.842], [7.435, 3.365, 1.629], [2.16, 1.692, 3.143], [5.237, 5.34, 1.915], [4.281, 9.537, 2.604], [7.299, 1.471, 9.121], [8.829, 3.853, 8.849], [9.558, 2.061, 3.039], [4.729, 2.444, 2.357], [8.061, 9.198, 7.104], [7.117, 0.607, 2.168], [7.821, 6.519, 7.765], [7.789, 6.01, 0.798], [4.445, 1.021, 9.231], [9.5, 4.77, 3.577], [0.969, 3.264, 5.291], [8.274, 1.886, 6.413], [7.832, 8.629, 0.058]]}}, "notes_on_the_results": {"known_limit": "A later test found that the cells of amorphous C₄₈N₂₃Si₂₁H₈ at 2.796 g/cm³ (a packing of 92) have partly unmixed. On average, C is 68% of the atoms in a cell's richer half and 24% in the other, where a random mix would give about 56% and 40%. The means over the cells may therefore depend on their size, and needn't be a uniform film's. "}, "run_times": ["melt and quenches on learned NEPs in LAMMPS, and an anneal on PET-MAD-S 1.6, 6 runs (104 to 109 atoms): 3,231 to 4,633 s each on 4 vCPUs (AMD EPYC, Intel Xeon).", "r²SCAN+rVV10 relaxation in VASP, 5 runs (104 to 109 atoms): 252 to 486 s each on 16 vCPUs (AMD EPYC).", "r²SCAN response to a field in VASP, 3 runs (104 to 109 atoms): 1,887 to 2,134 s each on 16 vCPUs (AMD EPYC).", "r²SCAN+rVV10 force constants in VASP, 3 runs (104 to 109 atoms): 341 to 446 s each on 16 vCPUs (AMD EPYC).", "r²SCAN+rVV10 elastic constants in VASP, 5 runs (104 to 109 atoms): 425 to 917 s each on 16 vCPUs (AMD EPYC, Intel Xeon).", "HSE06 levels in VASP, 3 runs (104 to 109 atoms): 82 to 109 s each on 16 vCPUs (AMD EPYC, Intel Xeon).", "r²SCAN optical spectrum in VASP, 3 runs (104 to 109 atoms): 266 to 399 s each on 16 vCPUs (AMD EPYC)."]}